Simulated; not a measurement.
{"formula": "KSbOSe", "space_group": "Cc", "property": "band gap", "method": {"name": "HSE06, without phonons or spin–orbit coupling, but for the values that name the coupling", "program": "dft", "known_error": "In our tests on 150 semiconductors to which it gave 1 to 4 eV, HSE06 missed the measured gap by 0.3 eV on average, and was up to about 1 eV too narrow in ionic ones."}, "notes": ["HSE06's band edges were sought on its k-mesh, at points where the ground state's bands lie at or near their edges, and where its own levels pointed to a narrower gap. So a place that symmetry doesn't fix is usually taken from those bands, and is only rough.", "The change that spin–orbit coupling makes to the gap is from HSE06 made self-consistent with it.", "In our tests on 16 gaps under 4 eV, HSE06 with the coupling was 0.2 eV narrower than measured on average, and it can be 1 eV narrower in an ionic crystal.", "Coordinates of k are in the reciprocal axes of the conventional cell."], "structure": {"cell": {"a": 7.282, "b": 10.711, "c": 5.823, "beta": 114.36}, "sites": [["K", "4a", 0, 0.126, 0], ["Sb", "4a", 0.0434, 0.43, 0.7357], ["O", "4a", 0.2236, 0.4958, 0.0899], ["Se", "4a", 0.307, 0.1206, 0.6463]], "relaxed_in": "r²SCAN+rVV10", "starting_structure": "a calculated one from the Open Quantum Materials Database"}, "values": {"band_gap_eV": 2.46, "gap_type": "indirect", "valence_top_at": "near k = (0.57, 0, −0.38)", "conduction_bottom_at": "zone-boundary point k = (0, 1, 0)", "least_direct_gap_eV": 2.61, "least_direct_gap_at": "zone-boundary point k = (0, 1, 0)", "band_gap_with_spin_orbit_eV": 2.34, "least_direct_gap_with_spin_orbit_eV": 2.56}, "ground_state": {"method": "r²SCAN+rVV10", "program": "dft", "energy_above_hull_meV_per_atom": 41, "band_gap_eV": 1.9, "band_gap_with_spin_orbit_eV": 1.79, "magnetic_order": "none"}, "run_times": {"this_property": ["HSE06 single point with band energies, 2 runs (8 atoms): 8 s (3×3×3 k-mesh, bands at 2 k-points) and 55 s (63 k-points, bands at 9 k-points) on 16 vCPUs.", "HSE06+SOC single point with band energies (8 atoms, 3×3×3 k-mesh, bands at 2 k-points): 2.2 min on 16 vCPUs (Intel Xeon).", "Together these used 52 vCPU-minutes."]}}